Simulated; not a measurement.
{"step": "SiCl3* → SiCl2* + Cl*", "face": "C54-TiSi₂(131)", "about": "Part of a network of reactions for the thermal atomic layer deposition of TiSi2 on itself. The slab was cut from the crystal at rev-vdW-DF2's lattice (a = 4.805, b = 8.267, c = 8.541 Å), and is 7.5 Å thick, with its lowest 50% of atoms held and Si and Ti outermost. In rev-vdW-DF2 its surface energy is 10% above that of the lowest face that was tried, (111), at chemical potentials midway between those of the film's equilibria with its two neighbouring solids. In rev-vdW-DF2's tests of this slab with Cl, CO and an adatom, a finer k-mesh than the energies' moved an energy of adsorption by up to 0.01 eV (0.8%), a wider cell (where the site was the same) by 0.008 eV (0.5%), and more held layers by 0.01 eV (0.7%), where the percentages are of those energies' mean size. By rev-vdW-DF2's static energies this ending would take up more Si even at the film's Si-poor limit, so a lone fragment here binds to a face that would probably be partly covered. The film is taken to be this form of the crystal, though it may grow in another, or be amorphous.", "method": "Plane-wave PAW DFT in our DFT code. rev-vdW-DF2 made the structures and vibrations, from starts that learned potentials proposed, and r²SCAN+rVV10, optB88-vdW and RPBE are single points on those structures. optB88-vdW is close kin to rev-vdW-DF2, so their agreement shows little, and RPBE has no dispersion, so it binds large fragments too weakly. A star marks what is adsorbed. Each fragment is alone in its cell on a clean face, where a film that grows is crowded and rough. Energies are electronic, with no zero-point energy unless they say so. The slab is Ti24Si48, with its lowest 36 atoms held, in a cell of 1.11 nm² by 25 Å, with a dipole correction. Its k-mesh is 2×2 shifted for structures and 3×3 shifted for energies, which are extrapolated from a Gaussian smearing of 0.2 eV. Each energy had a search for lower electronic states. rev-vdW-DF2's also tested for a magnet, and the other methods have spin only where it found one. Wavenumbers are with the slab held still, so by the reduced mass the stretch of a bond to one of its atoms is too low, by up to about half where that atom is much the lighter. Reactants and products are each at their lowest found, and apart, from runs that aren't among those timed here. Atoms count as bonded within 1.22 times the sum of their covalent radii plus 0.1 Å, and hollows of different stacking aren't told apart.", "search": "The learned potential PET-MAD began 18 scans and 40 guesses with the bonds half made, and refined the lowest, which it also tried at 24 other places. Another learned potential climbed from 32 copies of the lowest tops. DFT tried 3 of the lowest paths, and a lower one may exist. Moves between sites and conformers are taken to be faster than the step. One calculator jumped between all these structures, which is the likely cause of any warning on its trajectory's energy.", "known_errors": ["Against 15 barriers of small molecules on Ru, Rh, Ir and NiAl, derived from measurements (three are those of functionals that match molecular beams, one of them RPBE), the mean absolute error was 0.41 eV (46% of the mean size) in rev-vdW-DF2, 0.50 (55%) in r²SCAN+rVV10, 0.35 (39%) in optB88-vdW and 0.16 (18%) in RPBE. On average rev-vdW-DF2 put the 7 from the gas 0.56 eV (77%) too low, the 5 splittings on the surface 0.29 eV (31%) too low and the 3 recombinations 0.28 eV (22%) too high. In rev-vdW-DF2, 29 differences between them of over 0.2 eV (0.87 on average) were 58% off, and 86% had the right sign. So rev-vdW-DF2 missed our pass mark (0.2 eV and 25%, with differences under 50% off and 85% right in sign). RPBE met it. Trends between faces are barely tested. No measured case had a halogen, a precursor or a large ligand, or was on Mo or a silicide.", "A random 162 steps were searched again on PET-MAD alone, about three times as hard and from another seed. In rev-vdW-DF2 its top was over 0.1 eV lower (about 14% of a typical barrier) in 24, and that much higher in 11. Only 10 of the lower ones were converged saddles that lead to the products, and those were at most 0.5 eV lower.", "As a test of the program alone, VASP made r²SCAN+rVV10 single points on the same structures for 1099 steps of smaller fragments without spin. Its barriers differed from our DFT code's by a mean 0.004 eV (0.6% of their mean size), and by at most 0.03."], "outcome": "The top is a saddle that was converged on DFT's forces, with a negative curvature along its mode. DFT relaxations from its two sides gave the structures before and after it. Those could stop at 0.05 eV/Å, so either may be a shelf and no true minimum.", "top_above_the_reactants_eV": {"rev-vdW-DF2": 0.05, "r²SCAN+rVV10": 0.1, "optB88-vdW": 0.04, "RPBE": 0.07, "range": "0.06 eV, of values near zero (0.06 eV without RPBE)"}, "reaction_energy_eV": {"rev-vdW-DF2": -1.16, "r²SCAN+rVV10": -1.36, "optB88-vdW": -1.16, "RPBE": -1.16, "range": "0.20 eV, 17% of their mean size (0.20 eV without RPBE)", "signs": "agree"}, "rates": {"about": "By transition-state theory, at kT/h over the highest in free energy of the top and the two sides, with no tunnelling, diffusion or count of equivalent paths. Where two fragments meet, a constant is per site, and is to be multiplied by both coverages. The adsorbate's atoms vibrate harmonically on a rigid slab, with imaginary modes and those under 50 cm⁻¹ raised to that, which understates the entropy of what is loosely bound.", "°C": [200, 300, 400], "forward": {"rev-vdW-DF2_zero_point_change_to_the_top_eV": -0.01, "rev-vdW-DF2_prefactor_over_the_top_at_300_°C_per_s": "4.9e+12", "log10_rate_constant_per_s": {"rev-vdW-DF2": [12.2, 12.3, 12.4], "r²SCAN+rVV10": [11.7, 11.9, 12.1], "optB88-vdW": [12.3, 12.4, 12.5], "RPBE": [12.0, 12.2, 12.3], "range": [0.6, 0.5, 0.4], "range_without_RPBE": [0.6, 0.5, 0.4]}}, "backward": {"rev-vdW-DF2_zero_point_change_to_the_top_eV": -0.01, "rev-vdW-DF2_prefactor_over_the_top_at_300_°C_per_s": "3.5e+12", "log10_rate_constant_per_s": {"rev-vdW-DF2": [-0.3, 1.9, 3.5], "r²SCAN+rVV10": [-2.9, -0.2, 1.7], "optB88-vdW": [-0.1, 2.1, 3.7], "RPBE": [-0.4, 1.8, 3.4], "range": [2.8, 2.3, 2.0], "range_without_RPBE": [2.8, 2.3, 2.0]}}}, "in_rev-vdW-DF2": {"apart": {"SiCl3*": "Cl to 1 Ti (×2); Si to 1 Si and 2 Ti", "Cl*": "Cl to 1 Ti", "SiCl2*": "Cl to 1 Ti (×2); Si to 3 Si and 2 Ti"}, "along_the_path": {"before": {"eV_against_the_top_on_the_structures_mesh": -0.05, "parting_Si2–Cl3_Å": 2.34, "bonded": "Cl to 1 Ti (×2); Si to 1 Si and 2 Ti"}, "top": {"eV_against_the_top_on_the_structures_mesh": 0.0, "parting_Si2–Cl3_Å": 2.76, "bonded": "Cl to 1 Ti (×2); Si to 1 Si and 2 Ti"}, "after": {"eV_against_the_top_on_the_structures_mesh": -0.43, "parting_Si2–Cl3_Å": 4.96, "bonded": "Cl to 1 Ti (×2); Si to 1 Si and 2 Ti"}}, "at_the_top": {"bonds_to_the_slab_Å": {"Cl1–Ti(s)": [2.44], "Si2–Ti(s)": [2.48, 3.06], "Si2–Si(s)": [2.92], "Cl3–Ti(s)": [2.39]}, "own_bonds_Å": {"Cl1–Si2": 2.3, "Si2–Cl4": 2.07}, "bader_charge_e": -0.9, "bader_charges_e": {"Cl1": -0.67, "Si2": 1.09, "Cl3": -0.61, "Cl4": -0.71}, "work_function_eV": {"clean": 4.38, "with_it": 4.92}, "d_band_centre_of_the_bonded_atoms_when_clean_eV": 1.04, "largest_move_of_a_slab_atom_Å": 0.17, "wavenumbers_cm-1": "111i 52 64 71 103 130 152 184 194 243 307 515", "structure_Å": "Cl1 0.00 0.00 2.43; Si2 0.28 -2.18 1.74; Cl3 -2.44 -2.41 2.21; Cl4 0.75 -2.97 3.60; Ti(s) 0.15 0.34 0.01; Ti(s) 1.05 -2.62 -0.57; Si(s) -0.98 -4.07 -0.10; Ti(s) -3.42 -2.87 0.09"}}, "run_times": ["a search for a fragment's poses with the learned potential PET-MAD (76 atoms): 493 s on 16 vCPUs (Intel Xeon).", "a search for a step's saddles with the learned potential PET-MAD (76 atoms): 845 s on 16 vCPUs (AMD EPYC).", "rev-vdW-DF2 search for a saddle and its ends in our DFT code, with the learned potential PET-MAD choosing the steps, 2 runs (76 atoms): 290 to 614 s each on 16 vCPUs (AMD EPYC).", "rev-vdW-DF2 relaxation of a slab in our DFT code (72 atoms): 31 s on 16 vCPUs (AMD EPYC).", "rev-vdW-DF2 single point on a slab in our DFT code, with a search for lower electronic states, 3 runs (72 to 76 atoms): 14 to 376 s each on 16 vCPUs (AMD EPYC, Intel Xeon).", "r²SCAN+rVV10 single point on a slab in our DFT code, with a search for lower electronic states, 2 runs (72 to 76 atoms): 104 to 299 s each on 16 vCPUs (AMD EPYC, Intel Xeon).", "optB88-vdW single point on a slab in our DFT code, with a search for lower electronic states, 2 runs (72 to 76 atoms): 31 to 117 s each on 16 vCPUs (AMD EPYC, Intel Xeon).", "RPBE single point on a slab in our DFT code, with a search for lower electronic states, 2 runs (72 to 76 atoms): 21 to 40 s each on 16 vCPUs (AMD EPYC, Intel Xeon).", "searches for saddles and their ends with a learned potential, and not DFT (76 atoms): 22 s on one shared H100.", "rev-vdW-DF2 force constants of an adsorbate by finite differences in our DFT code (76 atoms): 331 s on 16 vCPUs (AMD EPYC)."]}